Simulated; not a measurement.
{"formula": "Li2MoO3(TeO3)", "space_group": "P2_1/c", "property": "relaxed structure and ground state", "method": {"name": "PBE", "program": "dft", "in_general": "The crystal is relaxed with density functional theory in a plane-wave PAW code, using PBE, a GGA functional, with spin. DFT starts from a learned potential's guess (PET-MAD or PET-OMat) where that lies near the starting structure, and from the starting structure too where the guess goes far. A few collinear magnetic orders are tried wherever a moment survives, and the relaxation keeps the starting symmetry unless such an order lowers it. All this is at 0 K, for perfectly ordered crystals, without zero-point energy, spin–orbit coupling, a Hubbard U or long-range dispersion forces."}, "structure": {"cell": {"a": 5.415, "b": 13.397, "c": 8.532, "beta": 124.63}, "sites": [["Li", "4e", 0.0332, 0.0635, 0.2371], ["Li", "4e", 0.2671, 0.1431, 0.0225], ["Mo", "4e", 0.4751, 0.0913, 0.7538], ["Te", "4e", 0.1801, 0.7125, 0.9301], ["O", "4e", 0.1661, 0.0583, 0.7654], ["O", "4e", 0.1918, 0.6921, 0.7044], ["O", "4e", 0.2268, 0.2506, 0.6954], ["O", "4e", 0.3044, 0.0179, 0.1641], ["O", "4e", 0.3142, 0.0925, 0.5086], ["O", "4e", 0.3267, 0.6526, 0.4587]], "relaxed_in": "PBE", "starting_structure": "a measured one from the Crystallography Open Database", "before_relaxation": {"space_group": "P2_1/c", "cell": {"a": 5.383, "b": 13.003, "c": 8.454, "beta": 124.62}, "sites": [["Li", "4e", 0.0323, 0.07, 0.2329], ["Li", "4e", 0.2581, 0.1476, 0.0164], ["Mo", "4e", 0.4702, 0.0897, 0.7528], ["Te", "4e", 0.1861, 0.7078, 0.9346], ["O", "4e", 0.1642, 0.0534, 0.7641], ["O", "4e", 0.1935, 0.6919, 0.7115], ["O", "4e", 0.2164, 0.2489, 0.6916], ["O", "4e", 0.3038, 0.0197, 0.1633], ["O", "4e", 0.3102, 0.0909, 0.5079], ["O", "4e", 0.3346, 0.6559, 0.4671]]}}, "values": {"volume_Å3_per_atom": 12.73, "density_g_per_cm3": 4.35, "formation_energy_eV_per_atom": -1.801, "band_gap_eV": 2.99, "least_direct_gap_eV": 3.07, "magnetic_order": "none"}, "measured": ["Measured at 293 K: a = 5.383 Å, b = 13.003 Å, c = 8.454 Å and β = 124.62° (Nguyen and Halasyamani, Inorganic Chemistry, 2012; COD 4330275). The relaxed volume is 4.6% larger. In the measured cell, the relaxed fractional coordinates put every atom within 0.10 Å of its measured place."], "notes_on_the_results": {"notes": ["Relaxed Li₂MoO₃(TeO₃): space group P2_1/c, 40 atoms in the primitive cell, 12.73 Å³ per atom, 4.35 g/cm³", "Neighbours: Li1 has 5 O (4 at 1.95 to 2.08 and 1 at 2.80 Å) [1 more O at 3.02 Å]. Li2 has 5 O at 2.01 to 2.24 Å. Mo has 6 O (3 at 1.75 to 1.79 and 3 at 2.11 to 2.42 Å) [MoO₆ octahedron, uneven bonds, angles 75 to 104°]. Te has 3 O (1 at 1.89, 1 at 1.93 and 1 at 1.98 Å) [TeO₃ trigonal pyramid]. O1 has 1 Mo at 1.79 Å and 2 Li at 1.95 and 2.24 Å. O2 has 1 Te at 1.98 Å, 1 Mo at 2.11 Å and 1 Li at 2.21 Å. O3 has 1 Te at 1.89 Å, 2 Li at 2.15 and 2.80 Å and 1 Mo at 2.42 Å. O4 has 1 Mo at 1.76 Å and 2 Li at 1.99 and 2.01 Å. O5 has 1 Mo at 1.75 Å and 1 Li at 1.96 Å. O6 has 1 Te at 1.93 Å, 2 Li at 2.08 and 2.12 Å and 1 Mo at 2.20 Å. The shortest Li–Li distance is 2.95 Å and Li–Mo 3.15 Å.", "Formation energy: −1.801 eV per atom, from bcc Li (space group Im-3m), bcc Mo (space group Im-3m), trigonal Te (space group P3_121) and O₂ molecules.", "Magnetism: no moments survive from a start with parallel spins.", "Band gap (PBE): 2.99 eV, indirect, from Γ to a point near k = (0.05, 0, −0.49). The least direct gap is 3.07 eV, at Γ. Here k is in the reciprocal axes of the conventional cell."]}, "run_times": {"this_calculation": ["The learned potential PET-MAD, first guess at the structure, which DFT may not use (40 atoms): 56 s on 4 vCPUs (AMD EPYC).", "PBE single point (40 atoms, 20 k-points, spin-polarised): 44 s on 4 vCPUs (Intel Xeon).", "PBE single point (40 atoms, 80 k-points): 50 s on 16 vCPUs (Intel Xeon).", "PBE relaxation (40 atoms, 20 k-points, 11 steps): 31 s on 16 vCPUs (Intel Xeon).", "PBE single point with band energies, 2 runs (40 atoms, 20 k-points): 32 s (bands at 29 k-points) and 33 s (bands at 92 k-points) on 16 vCPUs (Intel Xeon).", "Together these used 46 vCPU-minutes."]}}